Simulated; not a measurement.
{"formula": "Y2PdGa", "space_group": "P2_1/m", "property": "surface energy and work function", "of": {"face": "(1 0 0)", "termination": "Ga, with Y at 0.53 Å beneath it as cut"}, "method": {"name": "r²SCAN on a slab", "program": "dft", "known_error": "In our r²SCAN tests, work functions were 0.2 eV too low on average and up to 0.7 (37 faces of 16 crystals), and five elements' mean surface energies within 21% of measurement; compounds' are untested."}, "notes": ["The surface stress is rough: in our test on one face of a metal, it went from 0.8 to 1.9 N/m with the mesh and the thickness.", "The cut breaks 17.9 Y–Ga (3.04 to 3.06 Å) and 6.0 Y–Pd (3.08 Å) bonds per nm², for the two new faces together.", "The slab is bare and stoichiometric. A learned potential (PET-OMat) chose its cut and starting positions, from which r²SCAN relaxed it. A reconstruction may have been missed, and no other thickness was tried."], "structure": {"cell": {"a": 5.924, "b": 4.481, "c": 7.485, "beta": 111.75}, "sites": [["Y", "2e", 0.1803, 0.25, 0.4142], ["Y", "2e", 0.7176, 0.25, 0.927], ["Pd", "2e", 0.1597, 0.25, 0.7946], ["Ga", "2e", 0.6208, 0.25, 0.2979]], "relaxed_in": "r²SCAN", "starting_structure": "a calculated one from the Alexandria database", "slab": {"atoms": 24, "thickness_A": 16.5, "surface_cell": {"a": 4.48, "b": 7.49, "gamma": 90.0}}}, "values": {"surface_energy_J_per_m2": 1.3, "work_function_eV": 3.76, "tensile_surface_stress_averaged_over_directions_N_per_m": 0.7, "outer_atoms_move_out_from_slab_middle_A": {"Ga": -0.19}}, "ground_state": {"method": "r²SCAN", "program": "dft", "energy_above_hull_meV_per_atom": 45, "magnetic_order": "none"}, "notes_on_the_results": {"notes": ["Another cut of this face gives 1.3 J/m²."]}, "run_times": {"this_property": ["The learned potential PET-OMat, first guess at the structure, which DFT may not use (8 atoms): 8 s on 4 vCPUs (AMD EPYC).", "The learned potential PET-OMat, screening and relaxations of candidate slabs, 3 runs (at most 112 atoms): from 29 s (1 face) to 5.4 min (14 faces) on 16 vCPUs (AMD EPYC), summing to 6.7 min.", "r²SCAN relaxation in a fixed cell, 5 runs (cell with vacuum, 5 steps): from 19 s (16 atoms, 63 k-points) to 33 s (24 atoms, 45 k-points) on 16 vCPUs, summing to 2.0 min.", "r²SCAN single point, 8 runs: from 13 s (16 atoms, 130 k-points, cell with vacuum) to 68 s (24 atoms, 104 k-points, cell with vacuum) on 16 vCPUs, summing to 5.0 min.", "Together these used 3.7 vCPU-hours.", "These runs were for 5 cuts of its faces together."]}}